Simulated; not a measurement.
{"formula": "SrHI3O9", "space_group": "P2_1/c", "property": "relaxed structure and ground state", "method": {"name": "LAK", "program": "VASP 6.6.1", "in_general": "The crystal is relaxed with density functional theory in VASP, a plane-wave PAW code, using LAK, a meta-GGA functional, with spin. DFT starts from a learned potential's guess (PET-MAD or PET-OMat) where that lies near the starting structure, and from the starting structure too where the guess goes far. A few collinear magnetic orders are tried wherever a moment survives, and the relaxation keeps the starting symmetry unless such an order lowers it. All this is at 0 K, for perfectly ordered crystals, without zero-point energy, spin–orbit coupling, a Hubbard U or long-range dispersion forces. VASP gives the energies, forces and stresses, and our own optimiser moves the atoms and the cell, with the stress corrected for the finite cutoff."}, "structure": {"cell": {"a": 7.153, "b": 16.143, "c": 7.463, "beta": 92.76}, "sites": [["Sr", "4e", 0.241, 0.0435, 0.3745], ["H", "4e", 0.0599, 0.6297, 0.8151], ["I", "4e", 0.1526, 0.2292, 0.0299], ["I", "4e", 0.2644, 0.5267, 0.3712], ["I", "4e", 0.3825, 0.6864, 0.8664], ["O", "4e", 0.1125, 0.5128, 0.1722], ["O", "4e", 0.1389, 0.183, 0.2516], ["O", "4e", 0.1527, 0.1644, 0.61], ["O", "4e", 0.1785, 0.0524, 0.0168], ["O", "4e", 0.1822, 0.6121, 0.7704], ["O", "4e", 0.2237, 0.7455, 0.4731], ["O", "4e", 0.4079, 0.2207, 0.0095], ["O", "4e", 0.4449, 0.6151, 0.0447], ["O", "4e", 0.474, 0.0231, 0.796]], "relaxed_in": "LAK", "starting_structure": "a calculated one from the Open Quantum Materials Database", "before_relaxation": {"space_group": "P2_1/c", "cell": {"a": 6.987, "b": 15.782, "c": 7.273, "beta": 93.35}, "sites": [["Sr", "4e", 0.2431, 0.0421, 0.3818], ["H", "4e", 0.044, 0.6308, 0.8079], ["I", "4e", 0.1469, 0.2299, 0.0326], ["I", "4e", 0.2676, 0.5269, 0.3857], ["I", "4e", 0.3812, 0.6879, 0.8569], ["O", "4e", 0.1152, 0.5178, 0.1747], ["O", "4e", 0.1366, 0.1853, 0.27], ["O", "4e", 0.1562, 0.1611, 0.6247], ["O", "4e", 0.1704, 0.0576, 0.0233], ["O", "4e", 0.1725, 0.6124, 0.7589], ["O", "4e", 0.215, 0.7399, 0.4627], ["O", "4e", 0.4126, 0.218, 0.0163], ["O", "4e", 0.4408, 0.6156, 0.046], ["O", "4e", 0.4823, 0.0265, 0.8063]]}}, "values": {"volume_Å3_per_atom": 15.37, "density_g_per_cm3": 4.73, "formation_energy_eV_per_atom": -0.985, "band_gap_eV": 3.92, "least_direct_gap_eV": 3.92, "magnetic_order": "none"}, "notes_on_the_results": {"notes": ["Relaxed SrHI₃O₉: space group P2_1/c, 56 atoms in the primitive cell, 15.37 Å³ per atom, 4.73 g/cm³", "Neighbours: Sr has 9 O (8 at 2.53 to 2.72 and 1 at 3.18 Å) [1 more O at 3.50 Å]. H has 1 O at 0.99 Å, and faces 1 O at 1.74 Å (O–H···O 178°). I1 and I2 have 3 O at 1.80 to 1.84 Å [IO₃ trigonal pyramid]. I3 has 4 O (3 at 1.79 to 1.98 and 1 at 2.28 Å). O1 has 1 I at 1.81 Å and 2 Sr at 2.58 and 2.61 Å. O2, O4 and O9 have 1 I at 1.80 to 1.82 Å and 1 Sr at 2.53 to 2.69 Å. O3 has 1 H at 1.74 Å on another atom, 1 I at 1.82 Å and 1 Sr at 2.72 Å. O5 has 1 H at 0.99 Å, 1 I at 1.98 Å and 1 Sr at 2.66 Å. O6 has 1 I at 1.79 Å. O7 has 2 I at 1.84 and 2.28 Å (123° apart). O8 has 1 I at 1.80 Å and 2 Sr at 2.57 and 3.18 Å.", "Formation energy: −0.985 eV per atom, from fcc Sr (space group Fm-3m), H₂ molecules, solid I₂ (space group Cmce) and O₂ molecules.", "Magnetism: no moments survive from a start with parallel spins.", "Band gap (LAK): 3.92 eV, direct, at the zone-boundary point k = (0.5, 0, 0). Here k is in the reciprocal axes of the conventional cell."]}, "run_times": {"this_calculation": ["The learned potential PET-MAD, first guess at the structure, which DFT may not use (56 atoms): 27 s on 4 vCPUs (AMD EPYC).", "VASP, LAK single point, 2 runs (56 atoms): 18 min (8 k-points, spin-polarised, light settings) and 25 min (24 k-points) on 16 vCPUs (AMD EPYC).", "The learned potential PET-OMat, finite-difference Hessian to precondition DFT's relaxation (56 atoms): 29 s on 4 vCPUs (AMD EPYC).", "VASP, LAK relaxation (56 atoms, 8 k-points, 6 steps): 55 min on 16 vCPUs (AMD EPYC).", "VASP, LAK single point with band energies (56 atoms, 12 k-points, bands at 34 k-points): 30 min on 16 vCPUs (AMD EPYC).", "Together these used 34 vCPU-hours."]}}